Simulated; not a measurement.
{"step": "Rh(C2H4)2(Cp)* + H* → Rh(C2H4)2* + CpH*", "covered_by": "H*, 20 in the cell, or 12.7 a nm²", "abbreviations": {"CpH": "cyclopentadiene, C5H6", "Cp": "cyclopentadienyl, C5H5"}, "face": "Rh(111)", "about": "Part of a network of reactions for the thermal atomic layer deposition of Rh on itself. The slab was cut from the crystal at rev-vdW-DF2's lattice (a = 3.811 Å), and is 6.6 Å thick, with its lowest 50% of atoms held. In rev-vdW-DF2's tests of this slab with Cl, CO and an adatom, a finer k-mesh than the energies' moved an energy of adsorption by up to 0.01 eV (0.6%), a wider cell (where the site was the same) by 0.04 eV (2.1%), and more held layers by 0.06 eV (3.0%), where the percentages are of those energies' mean size. The clean slab has no moment in rev-vdW-DF2, but r²SCAN+rVV10 has a magnetic state that is 3 meV an atom lower, which isn't used.", "method": "Plane-wave PAW DFT in our DFT code. rev-vdW-DF2 made the structures and vibrations, from starts that learned potentials proposed, and r²SCAN+rVV10, optB88-vdW and RPBE are single points on those structures. optB88-vdW is close kin to rev-vdW-DF2, so their agreement shows little. RPBE has no dispersion, so it binds large fragments too weakly, to the slab and to each other. A star marks what is adsorbed. Energies are electronic, with no zero-point energy unless they say so. PET-MAD ran with D3 dispersion. The slab is Rh100, with its lowest 50 atoms held, in a cell of 1.57 nm² by 27.5 Å, with a dipole correction. Its k-mesh is 2×2 shifted for structures and 3×3 for energies, which are extrapolated from a Gaussian smearing of 0.2 eV. Each energy had a search for lower electronic states. rev-vdW-DF2's also tested for a magnet, and the other methods have spin only where it found one. In a bond or a structure the slab's atoms are marked (s) and the layer's (l), and z is from the slab's highest atom under the layer alone. Atoms count as bonded within 1.22 times the sum of their covalent radii plus 0.1 Å, and hollows of different stacking aren't told apart. Wavenumbers are with the slab held still, so by the reduced mass the stretch of a bond to one of its atoms is too low, by up to about half where that atom is much the lighter. The layer is held still too, so the stretch of a heavy atom's bond to one of its light atoms can be several times too low. The layer's copies are spectators, and whatever the equation names is added to them. Every structure has that same count, which stay whole on the slab but are arranged anew, and its energy is taken against the layer alone, as its own search arranged it, which needn't be the lowest way. What is added can squeeze the spectators into the rest of a small cell, which can cost more than on a wide face at this coverage. Only a metal atom that is added, bare or in a complex, may bond to spectators, and not if one of its ligands is their like. Any other bond to one counts as another species, and so as another step. Whether such a layer would form, or last at a process's temperature, isn't tested here. Each reactant and product is at its lowest found, in a cell of its own with the whole layer. But Rh(C2H4)2(Cp)* was sought by landing the free molecule, so a lower form may lie behind a barrier. A path may pass through such a form, and the values still count from the given one.", "the_layer_alone_in_rev-vdW-DF2": {"copies_by_their_bonds": {"H to 3 Rh": 20}}, "search": "The learned potential PET-MAD began 64 scans, and refined the lowest. DFT tried 4 of its lowest paths, and a lower one may exist. Moves between sites, of the spectators too, are taken to be faster than the step.", "known_errors": ["Against 15 barriers of small molecules on Ru, Rh, Ir and NiAl, derived from measurements (three are those of functionals that match molecular beams, one of them RPBE), the mean absolute error was 0.41 eV (46% of the mean size) in rev-vdW-DF2, 0.50 (55%) in r²SCAN+rVV10, 0.35 (39%) in optB88-vdW and 0.16 (18%) in RPBE. On average rev-vdW-DF2 put the 7 from the gas 0.56 eV (77%) too low, the 5 splittings on the surface 0.29 eV (31%) too low and the 3 recombinations 0.28 eV (22%) too high. In rev-vdW-DF2, 29 differences between them of over 0.2 eV (0.87 on average) were 58% off, and 86% had the right sign. So rev-vdW-DF2 missed our pass mark (0.2 eV and 25%, with differences under 50% off and 85% right in sign). RPBE met it. Trends between faces are barely tested. No measured case had a halogen, a precursor or a large ligand, or was on Mo or a silicide.", "In all 26 whole reactions that were checked against tabulated enthalpies (of metal halides, carbonyls and RuO₄), all four methods put the way from the gaseous precursor to the film too far uphill, by a mean 1.6 to 1.9 eV a molecule (47% to 57% of the mean size). Their spread doesn't show this error, and how it's shared among the steps is unknown.", "That check is of clean faces. Among spectators only two values were checked, water's binding among O on Ru and CO's barrier to burning among O on Rh (with 0.44 of a layer, against the measured 0.5), and the mean absolute error was 0.18 eV (20% of the mean size) in rev-vdW-DF2, 0.33 (37%) in r²SCAN+rVV10, 0.18 (21%) in optB88-vdW and 0.27 (30%) in RPBE. These are too few for a pass.", "A lower arrangement may exist. A fragment that is no step's reactant has seldom had such a start.", "Of 161 random states and tops on covered faces, a search twice as long from another seed found one lower by over 0.1 eV for 29 (18%), by 1.12 eV at most, and only a higher one for 25. It found one for 1 of the 2 that had none.", "In 14 random cases with no spin in the narrower cells, VASP's r²SCAN+rVV10 gave the saddles' heights over their two ends within 0.008 eV of this program's on average (1.0% of their mean size), and 0.04 eV at worst."], "outcome": "On the lowest proposed path DFT couldn't converge this step's saddle, so the barrier is only an estimate, which may be too high or too low. The top is no stationary point: DFT relaxed it with its reacting coordinates held where PET-MAD's path was highest, and with springs on any other bond within the adsorbate that was about to part. Its distances from the slab were held too, as a first relaxation slid away from that point or was otherwise unsound. ", "in_rev-vdW-DF2": {"apart": {"Rh(C2H4)2(Cp)*": "C to 1 Rh (×3)", "H*": "H to 3 Rh"}, "at_the_top": {"bonds_to_the_slab_Å": {"C14–Rh(s)": [2.16], "C16–Rh(s)": [2.2], "C18–Rh(s)": [2.18], "C20–Rh(s)": [2.13], "C22–Rh(s)": [2.19], "H24–Rh(s)": [1.73, 1.76]}, "own_bonds_Å": {"Rh1–C2": 2.11, "Rh1–C5": 2.08, "C2–C5": 1.41, "Rh1–C8": 2.11, "Rh1–C11": 2.1, "C8–C11": 1.41, "C14–C16": 1.47, "C16–C18": 1.44, "C18–C20": 1.48, "C14–C22": 1.44, "C20–C22": 1.48}, "bader_charge_e": 0.06, "bader_charges_e": {"Rh1": 0.34, "C2": -0.09, "C5": -0.08, "C8": -0.08, "C11": -0.09, "C14": -0.08, "C16": -0.08, "C18": -0.08, "C20": -0.08, "C22": -0.08}, "work_function_eV": {"the_layer_alone": 5.44, "with_it": 4.19}, "moment_of_the_cell_μB": 0.6, "wavenumbers_cm-1": "93i 40i 19 26 48 77 87 108 118 124 132 179 187 326 373 377 380 392 408 423 575 584 601 658 751 760 789 791 796 797 811 829 868 879 893 911 918 931 932 946 954 962 988 1023 1037 1174 1179 1194 1206 1221 1253 1301 1326 1360 1408 1415 1420 1473 1481 2986 2987 2995 3004 3026 3064 3069 3071 3091 3094 3096 3099 3114", "to_the_nearest_spectators_Å": ["H4–H(l) 2.32", "H3–H(l) 2.38", "H9–H(l) 2.47"]}}, "notes": ["Some of the clean face's values are from a cell of another width.", "The clean face's top is no saddle."], "doubts": ["Some of these results are doubtful; see the notes after them."], "notes_on_the_results": {"doubts": ["The top has a moment, but r²SCAN+rVV10 would make the whole slab a magnet. So that method ran without spin, and its energy includes rev-vdW-DF2's change with spin, of -0.05 eV."]}, "run_times": ["a search for a fragment's layers with the learned potential PET-MAD (137 atoms): 1,607 s on 16 vCPUs (AMD EPYC).", "anneals by molecular dynamics, and relaxations with a learned potential, and not DFT (120 atoms): 125 s on one shared H100.", "relaxations with a learned potential, and not DFT (120 atoms): 1 s on one shared H100.", "rev-vdW-DF2 relaxation of a slab in our DFT code, 4 runs (120 atoms): 61 to 103 s each on 16 vCPUs (AMD EPYC).", "rev-vdW-DF2 single point on a slab in our DFT code, with a search for lower electronic states, 4 runs (120 to 144 atoms): 51 to 792 s each on 16 vCPUs (AMD EPYC).", "a search for a fragment's poses with the learned potential PET-MAD (123 atoms): 1,338 s on 16 vCPUs (AMD EPYC).", "a search for a step's saddles with the learned potential PET-MAD, 2 runs (124 to 144 atoms): 7,949 to 10,543 s each on 16 vCPUs (AMD EPYC, Intel Xeon).", "a search for a fragment's poses among spectators with the learned potential PET-MAD (143 atoms): 1,016 s on 16 vCPUs (Intel Xeon).", "a run of our DFT code that needed more memory (144 atoms): 8,475 s on 16 vCPUs (AMD EPYC).", "rev-vdW-DF2 search for a saddle and its ends in our DFT code, with the learned potential PET-MAD choosing the steps (144 atoms): 11,280 s on 32 vCPUs (AMD EPYC).", "r²SCAN+rVV10 single point on a slab in our DFT code, with a search for lower electronic states, 2 runs (120 to 144 atoms): 568 to 623 s each on 16 vCPUs (Intel Xeon).", "optB88-vdW single point on a slab in our DFT code, with a search for lower electronic states (120 atoms): 106 s on 16 vCPUs (AMD EPYC).", "RPBE single point on a slab in our DFT code, with a search for lower electronic states (120 atoms): 122 s on 16 vCPUs (AMD EPYC).", "rev-vdW-DF2 relaxation of a held top in our DFT code, with the learned potential PET-MAD choosing the steps (144 atoms): 632 s on 16 vCPUs (Intel Xeon).", "rev-vdW-DF2 single point on a slab in our DFT code, with a search for lower electronic states (144 atoms): 412 s on 32 vCPUs (AMD EPYC).", "optB88-vdW single point on a slab in our DFT code, with a search for lower electronic states (144 atoms): 418 s on 32 vCPUs (AMD EPYC).", "RPBE single point on a slab in our DFT code, with a search for lower electronic states (144 atoms): 637 s on 32 vCPUs (Intel Xeon).", "rev-vdW-DF2 force constants of an adsorbate by finite differences in our DFT code, 4 runs (144 atoms): 3,108 to 8,120 s each on 16 vCPUs (AMD EPYC, Intel Xeon)."]}